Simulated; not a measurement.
{"film": "amorphous In–Ga–Zn oxide (In:Ga:Zn = 1:2:1)", "defect": "a doubly ionised oxygen vacancy", "series": "Oxygen vacancies in whole cells of amorphous In–Ga–Zn oxides, from film to film", "method": "Plane-wave PAW DFT in our DFT code, at the one k-point (¼, ¼, ¼) and at the film's own fixed lattice. r²SCAN found the structures, with the middle of a smooth cutoff at 330 eV in the searches and then at 540 eV. HSE06, DD-PBE0 and HISS are single points at those structures, at 510 eV. DD-PBE0 has 1/ε∞ = 0.287 of exact exchange, by the film's calculated ε∞, and HISS is a double range-separated hybrid. An even number of electrons was relaxed without spin, and then tested for a lower magnetic state in r²SCAN, but not in the hybrids. \"HSE06, relaxed\" has each structure converged again in HSE06. The search alone was at the k-point (½, ½, ½). A site is named by the metals about its O in the perfect film. A vacancy's site is the O's place that is left over when all O are matched to those by the least movement. The vacancy was relaxed at every O, and again with each near O halfway into it. Further starts came from a learned potential, which relaxed nine hard shakes at every O, and annealed the 16 lowest sites for 16 ps at up to 900 K. The neutral vacancy was relaxed at every O and about the lowest ionised forms, with metals drawn together, but had no anneal of its own, which may raise the level. A neutral form counts only if it keeps its electrons, though one that gives them to the conduction band may lie lower. A minimum or a hop wasn't kept if its atoms that move over 0.5 Å (16 or more, for a neutral form) form a chain across the cell, and so join their own images. A glass can relax for good when it's disturbed. So at low or limiting minima the defect was undone and the film relaxed, and any gain of over 0.05 eV was added back there, and at each minimum that is nearer to that film than to the first. That test can miss a gain, so a low site may still owe some of its depth to one. It can also find a gain that a form hadn't taken, which puts that form too high. A vacancy's O was put back in its own place and in other holes, 24 of them for the lowest sites. A minimum's chain across the cell was counted from the first film. But once the search had ended, up to two refused minima of charge +2 were tested further, if they lay over 0.05 eV under the lowest and had no chain as counted from a film that had relaxed for good. Each was kept if it stayed that low after more tests for a gain, and also after allowing for its change against plain vacancies in a cell four times as large. A gain that those tests found was also added back at any kept minimum that is nearer to its film than to every earlier one. The table's energies are r²SCAN single points at 540 eV on the search's structures. An O's lowest minimum may also be one that the search for hops came upon, and the low sites were searched hardest. The cell's lowest were relaxed again at 540 eV. A linear fit of ours, of the hybrids' energies to interatomic distances, then picked any further minima of charge +2 that a hybrid might put under the lowest, and up to three of those were converged too. One was passed over if it lay in another relaxed film, or if its own or a neighbour's undoing showed a gain in r²SCAN, or by that fit one of over half its depth in a hybrid. No value is the fit's. A formation energy has the Fermi level at the same method's conduction edge, with the atoms at rest, counts O from ½O₂ and H from ½H₂, and has Kumagai and Oba's correction for a charge's images, as the mean over the cell's converged structures at that charge. The level is the Fermi level at which the lowest forms that were found at the two charges tie, wherever they lie in the cell. It's counted from that edge, so one in the gap is negative. Lengths, charges and harmonic wavenumbers are r²SCAN's. In, Ga and Zn count as bonded to O within 2.65, 2.35 and 2.5 Å, and to H within 2.45, 2.2 and 2.25. A bond to O is broken or made if it passes that by 0.15 Å on both sides.", "film's_making": "The film is modelled by 8 cubic, periodic and stoichiometric cells of 171 atoms, with no surface and no hydrogen of their own. A learned potential cooled each from a melt, at 10 K/ps from 1,900 to 700 K, at no pressure. r²SCAN relaxed the cells to zero pressure, though a cube keeps a shear stress of about 1 GPa, and aged them: it put a vacancy (neutral, and +2) or a proton at each O, or a hydride beside each metal atom, relaxed, undid that and relaxed again, and kept any form that was over 0.04 eV lower with no O–O or metal–metal bond. A wider search can still find lower ones. A sputtered or ALD film isn't made so, and its structure may differ.", "known_errors": "In six cells of different compositions, r²SCAN's search for the ionised vacancy went on with more starts at every O, about 65% more hops and a longer anneal at 1,000 K, which lowered the lowest site in two, by 0.05 and 0.15 eV (2 and 10% of the long-range barrier). None of those cells was of lowered density. A minimum that is nearer to several relaxed films than to the first takes the greatest of their gains, which may be too much. At the search's own sites every method takes r²SCAN's gain, which the lowest has in about a third of the cells. Some of a site's depth in a hybrid may be a gain of the film's that r²SCAN lacks. The remaining tests were of defects at single sites in such films. Forms in five compositions were relaxed again in cells eight times as large, in r²SCAN at the lower cutoff and with no new search. Some bare vacancies then gave their electrons to the band, and fell by 0.4 to 1.5 eV (30% of r²SCAN's gap or more), so the small cell can hold forms that a film wouldn't. They were all three neutral ones whose filled level lay within 0.3 eV of the conduction edge, three of 13 from there to 0.7, and seven of nine at +1 within 0.6, but none of 13 deeper forms. With electrons kept at the defect, 39 levels moved by 0.05 eV (root mean square; 4% of that gap), and 81 formation energies by 0.06, but 20 others, in which more than five atoms move over 0.5 Å, by 0.18 (15%). At the same structures, 16 r²SCAN levels differed in VASP by 0.04 eV, and 40 formation energies by 0.07 (root mean squares; 3 and 5% of the gap). From each method's conduction edge, 29 levels lay on average 0.57 eV higher in r²SCAN than in the RPA with G₀W₀'s edge, and 0.40 higher in HSE06 (19 and 14% of G₀W₀'s gap). DD-PBE0's and HISS's differed from the RPA's by 2 and 5% of it (root mean squares), though their gaps are 17% wider.", "lab_check": "We found no measured thermodynamic level or formation energy of this defect in an amorphous film, so those and their trends with composition are unchecked. In crystalline ZnO, each method makes the vacancy deep, with no stable +1 charge, as is observed. Its filled level's depth there was 32% (1.0 eV) less than its absorption peak's energy in HSE06, which misses our bar of 0.8 eV, and 9 to 11% less in DD-PBE0 and HISS. With no bar set, 53 neutral vacancies' filled levels in amorphous InGaZnO₄ were compared with the mean optical depths of states in two sorts of transistor, which were put down to vacancies only by comparison with DFT. On average HSE06's were 17 and 31% too shallow, DD-PBE0's 36 and 13% too deep, and HISS's within 15%. HSE06's gap of amorphous InGaZnO₄ is 21% under measured ones, and DD-PBE0's and HISS's are 8 to 9% over.", "cell": {"name": "cell 6", "atoms": "In18 Ga36 Zn18 O99", "side_Å": 13.02, "film's_density_g/cm³": 5.66, "defects_per_cm³": "5e+20"}, "table_in_r²SCAN": {"columns": "the O that was taken out and its metals; after a plain relaxation, the O whose place is vacant, the furthest move of an atom in Å and the energy; and the energy of the lowest minimum that was found with the first O's place vacant. Energies are in eV, over the table's lowest.", "rows": ["72 InGaZn 72 1.5 2.76 2.66", "73 In3 91 1.9 0.38 0.95", "74 In2GaZn 74 0.9 1.24 0.79", "75 In2Zn2 75 0.7 1.36 1.27", "76 Ga2Zn 76 1.4 3.25 2.82", "77 In2Ga 77 0.9 2.29 1.54", "78 In2Ga2 78 0.8 1.51 1.51", "79 GaZn2 79 1.2 1.28 1.09", "80 InGa2 80 0.9 3.68 3.68", "81 In2Zn2 81 1.2 2.38 2.38", "82 In2Zn2 82 0.8 1.95 1.95", "83 In2Ga 83 0.6 1.81 1.49", "84 In3 84 0.9 1.51 1.51", "85 Ga2Zn 85 1.2 2.54 2.33", "86 InGa2 86 0.9 0.99 0.00", "87 Ga2Zn 87 0.7 3.13 3.13", "88 In2Zn 88 0.4 1.57 1.57", "89 InGa2 89 0.8 2.24 2.24", "90 Ga2Zn 90 1.4 1.19 1.19", "91 In3Zn 91 1.1 0.38 0.04", "92 InGa2 92 1.0 3.29 1.88", "93 InGa2Zn 100 1.9 1.95 1.80", "94 InGa2 94 0.6 3.90 3.90", "95 GaZn2 88 3.1 1.57 none", "96 InGa2Zn 96 1.1 2.38 2.36", "97 InGa2 97 1.2 0.99 0.86", "98 InGaZn2 98 1.6 2.25 2.25", "99 InGaZn 99 1.0 2.16 2.16", "100 InGaZn 100 0.8 2.10 1.95", "101 InGaZn 101 1.0 1.00 0.65", "102 InGaZn2 102 0.8 1.88 1.32", "103 InGaZn2 103 1.0 3.04 3.04", "104 InGaZn2 104 1.4 1.44 1.44", "105 InGa2 105 1.1 1.79 1.78", "106 InGa2 106 0.5 3.67 3.62", "107 InGa2 107 0.9 0.75 0.74", "108 In2GaZn 108 0.9 1.14 0.57", "109 Ga2Zn 109 1.5 0.95 0.64", "110 InGaZn 110 1.3 2.47 2.47", "111 InGa2 111 1.3 0.85 0.43", "112 Ga3 112 1.1 3.48 3.48", "113 Ga2Zn 113 0.7 3.95 2.37", "114 InGa2 114 1.0 2.64 2.23", "115 InGa2Zn 115 1.2 1.48 1.48", "116 Ga3 116 0.8 1.33 1.27", "117 InGa2 117 1.1 2.90 2.13", "118 InGa2 118 1.0 2.04 1.33", "119 InGa2 119 1.0 1.75 1.75", "120 Ga3 120 1.1 1.89 1.89", "121 InGa2 121 0.9 2.31 1.63", "122 Ga2Zn 116 1.7 1.27 2.36", "123 Ga3 111 2.8 0.85 3.17", "124 Ga2Zn2 124 1.0 1.72 1.51", "125 Ga2Zn 116 2.2 1.33 none", "126 Ga2Zn 126 1.2 2.37 2.37", "127 Ga2Zn 127 0.9 3.11 3.11", "128 InGaZn 128 1.1 1.74 1.74", "129 Ga2Zn 129 1.3 1.45 1.45", "130 In2Ga 130 1.0 1.81 1.56", "131 In3Ga 131 0.7 2.28 2.28", "132 InGaZn 132 1.1 1.27 1.27", "133 GaZn3 133 1.0 1.09 0.57", "134 InGa2Zn 134 0.4 2.63 2.50", "135 In2Ga2 135 1.1 2.05 2.05", "136 GaZn2 136 0.7 2.25 2.24", "137 InGa2 137 0.8 1.98 1.98", "138 InGa2 138 1.2 1.35 1.35", "139 Ga2Zn 101 2.5 1.00 1.40", "140 InGa2 140 0.6 1.55 0.51", "141 In2Zn2 141 0.5 1.46 1.25", "142 Ga2Zn 142 1.2 2.34 2.34", "143 InGa2 143 0.9 0.91 0.11", "144 Ga2Zn 144 1.0 3.48 2.86", "145 InGaZn 145 0.9 1.59 0.72", "146 InGaZn 146 1.2 2.64 2.18", "147 InGaZn 147 1.0 2.50 2.34", "148 In2Ga 128 2.9 1.74 3.08", "149 InGaZn 149 1.3 2.44 2.44", "150 InGa2 150 1.1 1.18 1.18", "151 In2GaZn 151 0.5 2.92 2.20", "152 InGaZn 152 1.1 2.81 1.88", "153 InGaZn2 153 1.4 1.70 1.70", "154 Ga3 154 0.9 2.80 1.63", "155 Ga2Zn 155 0.6 1.56 1.33", "156 InGa2 156 1.1 2.02 1.67", "157 InGa2Zn 157 1.1 1.48 1.46", "158 InGa2 158 1.3 2.03 2.03", "159 In2GaZn 159 1.2 1.92 1.56", "160 InGa3 160 0.5 1.61 1.43", "161 InGaZn 161 0.9 2.17 2.17", "162 InGa2 162 1.2 2.03 2.03", "163 InGaZn 163 1.0 2.47 1.79", "164 GaZn2 164 1.4 1.85 1.37", "165 InGaZn 155 2.1 1.56 2.05", "166 InGa2Zn 166 0.7 2.50 2.47", "167 In2GaZn 167 1.0 1.23 0.80", "168 InGa2Zn 168 0.9 2.39 1.74", "169 In2Zn 169 1.0 1.79 1.70", "170 InGaZn 170 0.9 2.61 2.55"], "after_a_plain_relaxation": {"mean_eV": 1.98, "standard_deviation_eV": 0.77, "mean_by_metals_eV": {"In2GaZn": "1.69 at 5 sites", "GaZn2": "1.74 at 4 sites", "In2Zn2": "1.79 at 4 sites", "In2Ga": "1.91 at 4 sites", "InGa2": "2.04 at 23 sites", "InGaZn2": "2.06 at 5 sites", "Ga3": "2.07 at 5 sites", "InGa2Zn": "2.12 at 7 sites", "InGaZn": "2.14 at 16 sites", "Ga2Zn": "2.19 at 15 sites"}}}, "cell's_gap_eV": {"r²SCAN": 1.63, "HSE06": 2.75, "DD-PBE0": 3.81, "HISS": 3.72, "HSE06, relaxed": 2.82}, "lowest_at_charge_+2": [{"site": "O 86 (InGa2)", "its_metals_in_the_perfect_film_(and_how_many_O_each_has)": "Ga at 1.83 Å (4 O), Ga at 1.86 Å (4 O), In at 2.14 Å (6 O)", "film's_change": {"furthest_move": "In by 1.71 Å", "move_over_0.5_Å": "3 In, 11 O, 6 Ga and 4 Zn", "bonds_broken": "4 In–O, 4 Ga–O and 5 Zn–O", "bonds_made": "5 In–O, 8 Ga–O and 4 Zn–O"}, "atoms_within_3.5_Å_xyz": "O 1.54 0.75 0.36; In -0.03 -1.27 1.58; Ga 0.94 1.63 -1.32; O 0.46 -2.30 -0.18; Ga 0.54 1.77 1.52; O 0.90 0.00 -2.27; O -0.22 2.56 0.02; O -2.01 -0.26 1.67; Ga 0.80 -1.76 -1.89; O 0.09 0.54 2.83; O 1.97 -1.75 2.11", "formation_energy_eV": {"r²SCAN": 2.02, "HSE06": 2.36, "DD-PBE0": 3.36, "HISS": 3.67, "HSE06, relaxed": 2.44}}, {"site": "O 91 (In3Zn)", "its_metals_in_the_perfect_film_(and_how_many_O_each_has)": "Zn at 1.95 Å (4 O), In at 2.18 Å (5 O), In at 2.19 Å (6 O), In at 2.33 Å (6 O)", "film's_change": {"furthest_move": "Ga by 1.38 Å", "move_over_0.5_Å": "4 Ga, 2 Zn, 6 O and 3 In", "bonds_broken": "1 In–O, 5 Ga–O and 3 Zn–O", "bonds_made": "5 In–O, 5 Ga–O and 2 Zn–O"}, "atoms_within_3.5_Å_xyz": "O -0.28 -1.72 0.89; In 0.15 -0.20 2.18; Zn -1.61 -1.57 -0.54; O 1.76 0.99 1.21; In 2.08 1.37 -0.85; O -0.70 1.65 1.95; In 1.37 -2.35 -0.33; O -0.13 -2.06 -1.81; O 2.49 -0.73 -1.32; O 0.93 1.15 -2.69; O -2.90 -0.37 -1.20; Ga 0.14 3.10 1.14; In 0.98 -0.97 -3.21", "formation_energy_eV": {"r²SCAN": 2.07, "HSE06": 2.28, "DD-PBE0": 3.22, "HISS": 3.32, "HSE06, relaxed": 2.36}}, {"site": "O 143 (InGa2)", "its_metals_in_the_perfect_film_(and_how_many_O_each_has)": "Ga at 1.86 Å (4 O), Ga at 1.87 Å (4 O), In at 2.08 Å (6 O)", "film's_change": {"furthest_move": "O by 1.35 Å", "move_over_0.5_Å": "6 O, 2 Ga and 2 Zn", "bonds_broken": "2 In–O, 2 Ga–O and 4 Zn–O", "bonds_made": "4 In–O, 2 Ga–O and 4 Zn–O"}, "atoms_within_3.5_Å_xyz": "O 1.14 1.11 -0.44; O -1.65 -0.46 0.19; In -0.86 0.78 -1.37; Ga -0.57 -1.18 1.47; O 1.30 -0.90 1.65; Ga 2.11 0.72 1.06; O -1.86 2.36 0.05; O -1.43 -1.27 -2.48; Zn -2.93 0.94 0.94; O 1.29 1.75 2.41; O -1.14 -0.31 3.03; O 1.45 -1.92 -2.29; O 0.07 2.09 -2.77; O 3.38 -0.64 -0.53", "formation_energy_eV": {"r²SCAN": 2.19, "HSE06": 2.6, "DD-PBE0": 3.62, "HISS": 3.89, "HSE06, relaxed": 2.57}, "notes": ["Converging it again in HSE06 moved an atom by 0.7 Å, to the same structure as another site, so the two count once in relaxed HSE06."]}], "lowest_at_charge_0,_from_219_starts": [{"site": "O 75 (In2Zn2)", "trapped_electrons": {"of_the_highest_filled_level": "In with 3 O has 23% (and gains 0.67 e), In with 5 O has 14% (and gains 0.44 e)", "closest_of_those_metals": "In–In at 2.81 Å, against 3.60 in the perfect film"}, "film's_change": {"furthest_move": "In by 0.68 Å", "move_over_0.5_Å": "1 In", "bonds_made": "1 Ga–O"}, "atoms_within_3.5_Å_xyz": "In 0.67 -0.93 -0.97; In 1.35 0.85 1.10; Zn -1.07 1.93 -1.06; O -0.17 0.19 2.46; O -1.17 -2.02 -0.94; Zn -1.44 -1.19 1.91; O -1.53 2.10 0.84; Ga -2.61 -0.93 -1.18; O -2.20 0.64 -1.99; O -3.03 -0.59 0.70; O 0.41 2.25 -2.19; O 0.94 -0.52 -3.04; O 2.07 -1.44 2.07; O 2.14 -2.40 -0.96; O 2.98 1.81 0.17", "formation_energy_eV": {"r²SCAN": 2.69, "HSE06": 2.45, "DD-PBE0": 2.52, "HISS": 2.82, "HSE06, relaxed": 2.15}, "notes": ["Converging it again in HSE06 moved an atom by 0.9 Å, to another structure, whose energy is the one given."]}, {"site": "O 83 (In2Ga)", "trapped_electrons": {"of_the_highest_filled_level": "In with 3 O has 21% (and gains 0.62 e), Ga with 3 O has 17% (and gains 0.52 e)", "closest_of_those_metals": "In–Ga at 2.67 Å, against 3.25 in the perfect film"}, "film's_change": {"furthest_move": "In by 0.46 Å"}, "atoms_within_3.5_Å_xyz": "In -1.45 0.68 -0.24; Ga -0.29 -1.68 0.24; O 1.87 -0.75 1.28; O 1.21 -2.01 -0.93; In 2.54 -0.21 -0.63; O -1.16 1.84 -2.05; O -0.09 1.07 2.82; Ga 1.63 0.59 2.53; O -0.66 -0.69 -2.95; O -1.96 -2.44 -0.23; O 2.41 1.98 -0.45; Ga 0.24 1.01 -3.06; O -2.11 2.30 0.88; O 1.86 0.02 -2.67; Ga 0.65 -1.93 -2.70", "formation_energy_eV": {"r²SCAN": 3.0, "HSE06": 2.84, "DD-PBE0": 2.92, "HISS": 3.28, "HSE06, relaxed": 2.83}}], "level_(+2/0)_from_the_conduction_edge_eV": {"r²SCAN": 0.33, "HSE06": 0.08, "DD-PBE0": -0.35, "HISS": -0.25, "HSE06, relaxed": -0.1}, "methods_agree_on_its_sign": false, "notes": ["The defect was undone at 39 minima of charge +2, and the film gained under 0.05 eV at each."], "run_times": ["rough r²SCAN relaxations of a search, in our DFT code, 122 runs (170 atoms): 55 to 1,991 s each on 4 vCPUs (AMD EPYC, Intel Xeon).", "relaxations with a learned potential, and not DFT, 2 runs (170 atoms): 53 to 56 s each on one shared H100.", "anneals by molecular dynamics, and relaxations with a learned potential, and not DFT, 2 runs (170 atoms): 299 to 367 s each on one shared H100.", "r²SCAN single points at the search's sites, with the search for lower states, in our DFT code, 7 runs (170 atoms): 1,163 to 8,109 s each on 8 vCPUs (AMD EPYC, Intel Xeon).", "r²SCAN relaxation and single point, in our DFT code, 9 runs (170 to 171 atoms): 155 to 994 s each on 8 vCPUs (AMD EPYC, Intel Xeon).", "single points in HSE06, DD-PBE0, HISS, with the search for lower states, in our DFT code, 22 runs (170 atoms): 39 to 64 s each on one H100.", "HSE06 relaxation and single point, in our DFT code, 7 runs (170 atoms): 23 to 34 s each on one H100.", "single points in HSE06, DD-PBE0, HISS, with the search for lower states, in our DFT code (171 atoms): 40 s on one H200.", "HSE06 relaxation and single point, in our DFT code (171 atoms): 26 s on one H200.", "rough r²SCAN relaxations of a search, in our DFT code (171 atoms): 49 s on 8 vCPUs (AMD EPYC).", "single points in r²SCAN, HSE06, DD-PBE0, HISS, with the search for lower states, in our DFT code (171 atoms): 139 s on one H200.", "single points in HSE06, with the search for lower states, in our DFT code (171 atoms): 38 s on one H200.", "the whole cell's rough r²SCAN force constants, by finite differences, in our DFT code, 11 runs (170 atoms): 7,101 to 14,047 s each on 4 vCPUs (AMD EPYC, Intel Xeon).", "single points in HSE06, DD-PBE0, HISS, with the search for lower states, in our DFT code, 2 runs (170 atoms): 959 to 965 s each on 16 vCPUs (Intel Xeon).", "HSE06 relaxation and single point, in our DFT code (170 atoms): 361 s on 16 vCPUs (AMD EPYC).", "r²SCAN saddle search and single point, in our DFT code, 16 runs (170 atoms): 201 to 694 s each on 8 vCPUs (AMD EPYC, Intel Xeon).", "HSE06 saddle search and single point, in our DFT code, 16 runs (170 atoms): 30 to 46 s each on one H100.", "the whole cell's rough r²SCAN force constants, by finite differences, in our DFT code, 11 runs (170 atoms): 134 to 204 s each on one H100.", "the molecule O₂ in each method, in our DFT code (2 atoms): 88 s on one H200."]}